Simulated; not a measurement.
{"formula": "BaNd2CuO5", "space_group": "P4/mbm", "property": "permittivity and refractive index", "units": {}, "notes": ["The starting structure is a measured one from the Crystallography Open Database, with 18 atoms in the primitive cell.", "Our PAW files hold the 4f electrons of Nd in the core, as those of a trivalent ion, so its 4f moments and levels are left out unless a method treats that shell by name.", "The ground states with a U are in r²SCAN+U (U = 3 eV on Cu).", "Each ground state has the lowest of a few collinear magnetic orders, which needn't be the real crystal's.", "A method without structure_from relaxed the crystal itself. Its time sums all of its runs on this crystal, with any search of magnetic orders. A method with structure_from starts from that ground state, whose runs its time leaves out, and so does one with relaxed_again_from, which then relaxes the crystal by its own method. Runs on elements and free atoms, which many crystals share, are mostly left out too. Machines differ, so like runs' times can differ severalfold. K-points are counted before symmetry."], "calculated": {"the local density approximation": [{"method": "LDA", "program": "dft", "structure_from": "LDA", "calculation": "the dielectric response", "magnetic_order_of_its_ground_state": "antiferromagnetic, undecided", "qualified_as": {"refractive index": "of the electrons alone, at long wavelengths", "birefringence": "of the electrons alone, at long wavelengths; in size"}, "caution": "Some of these results are doubtful; see the notes after them.", "values": {"static permittivity": 20.8, "electronic permittivity": 5.85, "refractive index": 2.42, "birefringence": 0.152}, "details": {"static permittivity": "a mean over directions, with 20.5 along a and 21.4 along c of the calculated P4/mbm cell", "electronic permittivity": "a mean over directions, with 5.6 along a and 6.34 along c of the calculated P4/mbm cell", "refractive index": "a mean over directions, with 2.37 along a and 2.52 along c of the calculated P4/mbm cell"}, "vCPU_hours": 31, "longest_run": "LDA DFPT Γ-point phonons, permittivity and Born charges with their ground state (36 atoms, 72 k-points, 96-point k-mesh for the field's response in a reduced basis, spin-polarised): 57 min on 32 vCPUs (Intel Xeon)", "notes_on_the_results": {"notes": ["In LDA, whose gaps are usually too narrow, the least direct gap is only 0.74 eV, so the index and the figures that follow from it may be too large."]}}], "GGAs": [{"method": "BLYP", "program": "dft", "structure_from": "BLYP", "calculation": "the dielectric response", "magnetic_order_of_its_ground_state": "antiferromagnetic, undecided", "qualified_as": {"refractive index": "of the electrons alone, at long wavelengths", "birefringence": "of the electrons alone, at long wavelengths; in size"}, "caution": "Some of these results are doubtful; see the notes after them.", "values": {"static permittivity": 30.5, "electronic permittivity": 5.43, "refractive index": 2.33, "birefringence": 0.153}, "details": {"static permittivity": "a mean over directions, with 30.8 along a and 29.8 along c of the calculated P4/mbm cell", "electronic permittivity": "a mean over directions, with 5.19 along a and 5.91 along c of the calculated P4/mbm cell", "refractive index": "a mean over directions, with 2.28 along a and 2.43 along c of the calculated P4/mbm cell"}, "vCPU_hours": 28, "longest_run": "BLYP DFPT Γ-point phonons, permittivity and Born charges with their ground state (36 atoms, 75 k-points, 144-point k-mesh for the field's response in a reduced basis, spin-polarised): 53 min on 32 vCPUs (Intel Xeon)", "notes_on_the_results": {"notes": ["In BLYP, whose gaps are usually too narrow, the least direct gap is only 0.96 eV, so the index and the figures that follow from it may be too large."]}}, {"method": "PBE", "program": "dft", "structure_from": "PBE", "calculation": "the dielectric response", "magnetic_order_of_its_ground_state": "antiferromagnetic, undecided", "qualified_as": {"refractive index": "of the electrons alone, at long wavelengths", "birefringence": "of the electrons alone, at long wavelengths; in size"}, "caution": "Some of these results are doubtful; see the notes after them.", "values": {"static permittivity": 26.4, "electronic permittivity": 5.6, "refractive index": 2.37, "birefringence": 0.135}, "details": {"static permittivity": "a mean over directions, with 26.3 along a and 26.7 along c of the calculated P4/mbm cell", "electronic permittivity": "a mean over directions, with 5.38 along a and 6.03 along c of the calculated P4/mbm cell", "refractive index": "a mean over directions, with 2.32 along a and 2.46 along c of the calculated P4/mbm cell"}, "vCPU_hours": 11, "longest_run": "PBE DFPT Γ-point phonons, permittivity and Born charges with their ground state (36 atoms, 75 k-points, 144-point k-mesh for the field's response in a reduced basis, spin-polarised): 20 min on 32 vCPUs (AMD EPYC)", "notes_on_the_results": {"notes": ["In PBE, whose gaps are usually too narrow, the least direct gap is only 0.97 eV, so the index and the figures that follow from it may be too large."]}}, {"method": "PBEsol", "program": "dft", "structure_from": "PBEsol", "calculation": "the dielectric response", "magnetic_order_of_its_ground_state": "antiferromagnetic, undecided", "qualified_as": {"refractive index": "of the electrons alone, at long wavelengths", "birefringence": "of the electrons alone, at long wavelengths; in size"}, "caution": "Some of these results are doubtful; see the notes after them.", "values": {"static permittivity": 22.8, "electronic permittivity": 5.75, "refractive index": 2.4, "birefringence": 0.134}, "details": {"static permittivity": "a mean over directions, with 22.5 along a and 23.4 along c of the calculated P4/mbm cell", "electronic permittivity": "a mean over directions, with 5.53 along a and 6.18 along c of the calculated P4/mbm cell", "refractive index": "a mean over directions, with 2.35 along a and 2.49 along c of the calculated P4/mbm cell"}, "vCPU_hours": 33, "longest_run": "PBEsol DFPT Γ-point phonons, permittivity and Born charges with their ground state (36 atoms, 75 k-points, 144-point k-mesh for the field's response in a reduced basis, spin-polarised): 63 min on 32 vCPUs (Intel Xeon)", "notes_on_the_results": {"notes": ["In PBEsol, whose gaps are usually too narrow, the least direct gap is only 0.89 eV, so the index and the figures that follow from it may be too large."]}}, {"method": "revPBE", "program": "dft", "structure_from": "revPBE", "calculation": "the dielectric response", "magnetic_order_of_its_ground_state": "antiferromagnetic, undecided", "qualified_as": {"refractive index": "of the electrons alone, at long wavelengths", "birefringence": "of the electrons alone, at long wavelengths; in size"}, "caution": "Some of these results are doubtful; see the notes after them.", "values": {"static permittivity": 30.0, "electronic permittivity": 5.57, "refractive index": 2.36, "birefringence": 0.141}, "details": {"static permittivity": "a mean over directions, with 30 along a and 30.1 along c of the calculated P4/mbm cell", "electronic permittivity": "a mean over directions, with 5.34 along a and 6.01 along c of the calculated P4/mbm cell", "refractive index": "a mean over directions, with 2.31 along a and 2.45 along c of the calculated P4/mbm cell"}, "vCPU_hours": 22, "longest_run": "revPBE DFPT Γ-point phonons, permittivity and Born charges with their ground state (36 atoms, 75 k-points, 144-point k-mesh for the field's response in a reduced basis, spin-polarised): 41 min on 32 vCPUs (Intel Xeon)", "notes_on_the_results": {"notes": ["In revPBE, whose gaps are usually too narrow, the least direct gap is only 0.99 eV, so the index and the figures that follow from it may be too large."]}}, {"method": "RPBE", "program": "dft", "structure_from": "RPBE", "calculation": "the dielectric response", "magnetic_order_of_its_ground_state": "antiferromagnetic, undecided", "qualified_as": {"refractive index": "of the electrons alone, at long wavelengths", "birefringence": "of the electrons alone, at long wavelengths; in size"}, "caution": "Some of these results are doubtful; see the notes after them.", "values": {"static permittivity": 31.7, "electronic permittivity": 5.56, "refractive index": 2.36, "birefringence": 0.143}, "details": {"static permittivity": "a mean over directions, with 31.6 along a and 31.7 along c of the calculated P4/mbm cell", "electronic permittivity": "a mean over directions, with 5.33 along a and 6.01 along c of the calculated P4/mbm cell", "refractive index": "a mean over directions, with 2.31 along a and 2.45 along c of the calculated P4/mbm cell"}, "vCPU_hours": 13, "longest_run": "RPBE DFPT Γ-point phonons, permittivity and Born charges with their ground state (36 atoms, 75 k-points, 144-point k-mesh for the field's response in a reduced basis, spin-polarised): 24 min on 32 vCPUs (AMD EPYC)", "notes_on_the_results": {"notes": ["In RPBE, whose gaps are usually too narrow, the least direct gap is only 1.00 eV, so the index and the figures that follow from it may be too large."]}}], "GGAs with dispersion forces": [{"method": "PBE+D3", "program": "dft", "structure_from": "PBE+D3", "calculation": "the dielectric response", "magnetic_order_of_its_ground_state": "antiferromagnetic, undecided", "qualified_as": {"refractive index": "of the electrons alone, at long wavelengths", "birefringence": "of the electrons alone, at long wavelengths; in size"}, "caution": "Some of these results are doubtful; see the notes after them.", "values": {"static permittivity": 23.3, "electronic permittivity": 5.6, "refractive index": 2.37, "birefringence": 0.125}, "details": {"static permittivity": "a mean over directions, with 23.1 along a and 23.6 along c of the calculated P4/mbm cell", "electronic permittivity": "a mean over directions, with 5.4 along a and 6 along c of the calculated P4/mbm cell", "refractive index": "a mean over directions, with 2.32 along a and 2.45 along c of the calculated P4/mbm cell"}, "vCPU_hours": 16, "longest_run": "PBE+D3 DFPT Γ-point phonons, permittivity and Born charges with their ground state (36 atoms, 75 k-points, 144-point k-mesh for the field's response in a reduced basis, spin-polarised): 31 min on 32 vCPUs (AMD EPYC)", "notes_on_the_results": {"notes": ["In PBE+D3, whose gaps are usually too narrow, the least direct gap is only 0.98 eV, so the index and the figures that follow from it may be too large."]}}, {"method": "revPBE+D3", "program": "dft", "structure_from": "revPBE+D3", "calculation": "the dielectric response", "magnetic_order_of_its_ground_state": "ferromagnetic, undecided", "qualified_as": {"refractive index": "of the electrons alone, at long wavelengths", "birefringence": "of the electrons alone, at long wavelengths; in size"}, "values": {"static permittivity": 23.2, "electronic permittivity": 5.51, "refractive index": 2.35, "birefringence": 0.107}, "details": {"static permittivity": "a mean over directions, with 23.1 along a and 23.6 along c of the calculated P4/mbm cell", "electronic permittivity": "a mean over directions, with 5.35 along a and 5.85 along c of the calculated P4/mbm cell", "refractive index": "a mean over directions, with 2.31 along a and 2.42 along c of the calculated P4/mbm cell"}, "vCPU_hours": 0.97, "longest_run": "revPBE+D3 DFPT Γ-point phonons, permittivity and Born charges with their ground state (18 atoms, 54 k-points, 360-point k-mesh for the field's response in a reduced basis, spin-polarised): 3.6 min on 16 vCPUs (AMD EPYC)"}], "meta-GGAs": [{"method": "r²SCAN+D3, with HSE06's ε∞", "program": "dft", "structure_from": "r²SCAN+D3", "calculation": "the dielectric response", "magnetic_order_of_its_ground_state": "ferromagnetic, undecided", "values": {"static permittivity": 19.6}, "details": {"static permittivity": "a mean over directions, with 19.7 along a and 19.4 along c of the calculated P4/mbm cell"}, "vCPU_hours": 18, "longest_run": "HSE06 DFPT permittivity and Born charges with their ground state (18 atoms, 3×3×3 k-mesh, 6×6×6 k-mesh for the field's response in a reduced basis, 2×2×2 k-mesh for the exact exchange in that response, spin-polarised): 22 min on 32 vCPUs (AMD EPYC)", "time_is_shared_with": ["HSE06"]}, {"method": "r²SCAN+D4, with HSE06's ε∞", "program": "dft", "structure_from": "r²SCAN+D4", "calculation": "the dielectric response", "magnetic_order_of_its_ground_state": "ferromagnetic, undecided", "values": {"static permittivity": 20.1}, "details": {"static permittivity": "a mean over directions, with 20.2 along a and 19.9 along c of the calculated P4/mbm cell"}, "vCPU_hours": 20, "longest_run": "HSE06 DFPT permittivity and Born charges with their ground state (18 atoms, 3×3×3 k-mesh, 6×6×6 k-mesh for the field's response in a reduced basis, 2×2×2 k-mesh for the exact exchange in that response, spin-polarised): 27 min on 32 vCPUs (AMD EPYC)", "time_is_shared_with": ["HSE06"]}, {"method": "r²SCAN+rVV10, with HSE06's ε∞", "program": "dft", "structure_from": "r²SCAN+rVV10", "calculation": "the dielectric response", "magnetic_order_of_its_ground_state": "ferromagnetic, undecided", "values": {"static permittivity": 19.2}, "details": {"static permittivity": "a mean over directions, with 19.3 along a and 19 along c of the calculated P4/mbm cell"}, "vCPU_hours": 43, "longest_run": "HSE06 DFPT permittivity and Born charges with their ground state (18 atoms, 3×3×3 k-mesh, 6×6×6 k-mesh for the field's response in a reduced basis, 2×2×2 k-mesh for the exact exchange in that response, spin-polarised): 68 min on 32 vCPUs (Intel Xeon)", "time_is_shared_with": ["HSE06"]}, {"method": "r²SCAN, with HSE06's ε∞", "program": "dft", "structure_from": "r²SCAN", "calculation": "the dielectric response", "magnetic_order_of_its_ground_state": "ferromagnetic, undecided", "values": {"static permittivity": 20.6}, "details": {"static permittivity": "a mean over directions, with 20.8 along a and 20.3 along c of the calculated P4/mbm cell"}, "vCPU_hours": 27, "longest_run": "HSE06 DFPT permittivity and Born charges with their ground state (18 atoms, 3×3×3 k-mesh, 6×6×6 k-mesh for the field's response in a reduced basis, 2×2×2 k-mesh for the exact exchange in that response, spin-polarised): 40 min on 32 vCPUs (Intel Xeon)", "time_is_shared_with": ["HSE06"]}], "functionals with a Hubbard U": [{"method": "r²SCAN+U, with HSE06's ε∞", "program": "dft", "structure_from": "r²SCAN+U", "calculation": "the dielectric response", "magnetic_order_of_its_ground_state": "ferromagnetic, undecided", "values": {"static permittivity": 20.8}, "details": {"static permittivity": "a mean over directions, with 20.9 along a and 20.6 along c of the calculated P4/mbm cell"}, "vCPU_hours": 22, "longest_run": "HSE06 DFPT permittivity and Born charges with their ground state (18 atoms, 3×3×3 k-mesh, 6×6×6 k-mesh for the field's response in a reduced basis, 2×2×2 k-mesh for the exact exchange in that response, spin-polarised): 26 min on 32 vCPUs (AMD EPYC)", "time_is_shared_with": ["HSE06"]}], "hybrid functionals": [{"method": "B3LYP", "program": "dft", "structure_from": "B3LYP", "calculation": "the dielectric response", "magnetic_order_of_its_ground_state": "ferromagnetic, undecided", "qualified_as": {"refractive index": "of the electrons alone, at long wavelengths", "birefringence": "of the electrons alone, at long wavelengths; in size"}, "values": {"static permittivity": 25.0, "electronic permittivity": 4.44, "refractive index": 2.11, "birefringence": 0.0474}, "details": {"static permittivity": "a mean over directions, with 25.2 along a and 24.6 along c of the calculated P4/mbm cell", "electronic permittivity": "a mean over directions, with 4.37 along a and 4.57 along c of the calculated P4/mbm cell", "refractive index": "a mean over directions, with 2.09 along a and 2.14 along c of the calculated P4/mbm cell"}, "vCPU_hours": 259, "longest_run": "B3LYP DFPT permittivity and Born charges with their ground state (18 atoms, 5×5×5 k-mesh, spin-polarised): 7.8 h on 32 vCPUs (AMD EPYC)"}, {"method": "HSE06", "program": "dft", "structure_from": "r²SCAN+U", "calculation": "the dielectric response", "magnetic_order_of_its_ground_state": "ferromagnetic, undecided", "qualified_as": {"electronic permittivity": "on the structure from r²SCAN+U", "refractive index": "on the structure from r²SCAN+U, of the electrons alone, at long wavelengths", "birefringence": "on the structure from r²SCAN+U, of the electrons alone, at long wavelengths; in size"}, "values": {"electronic permittivity": 4.44, "refractive index": 2.11, "birefringence": 0.0262}, "details": {"electronic permittivity": "a mean over directions, with 4.4 along a and 4.51 along c of the calculated P4/mbm cell", "refractive index": "a mean over directions, with 2.1 along a and 2.12 along c of the calculated P4/mbm cell"}, "vCPU_hours": 14, "longest_run": "HSE06 DFPT permittivity and Born charges with their ground state (18 atoms, 3×3×3 k-mesh, 6×6×6 k-mesh for the field's response in a reduced basis, 2×2×2 k-mesh for the exact exchange in that response, spin-polarised): 26 min on 32 vCPUs (AMD EPYC)", "time_is_shared_with": ["r²SCAN+U, with HSE06's ε∞"]}, {"method": "HSE06", "program": "dft", "structure_from": "r²SCAN", "calculation": "the dielectric response", "magnetic_order_of_its_ground_state": "ferromagnetic, undecided", "qualified_as": {"electronic permittivity": "on the structure from r²SCAN", "refractive index": "on the structure from r²SCAN, of the electrons alone, at long wavelengths", "birefringence": "on the structure from r²SCAN, of the electrons alone, at long wavelengths; in size"}, "values": {"electronic permittivity": 4.44, "refractive index": 2.11, "birefringence": 0.024}, "details": {"electronic permittivity": "a mean over directions, with 4.4 along a and 4.5 along c of the calculated P4/mbm cell", "refractive index": "a mean over directions, with 2.1 along a and 2.12 along c of the calculated P4/mbm cell"}, "vCPU_hours": 22, "longest_run": "HSE06 DFPT permittivity and Born charges with their ground state (18 atoms, 3×3×3 k-mesh, 6×6×6 k-mesh for the field's response in a reduced basis, 2×2×2 k-mesh for the exact exchange in that response, spin-polarised): 40 min on 32 vCPUs (Intel Xeon)", "time_is_shared_with": ["r²SCAN, with HSE06's ε∞"]}, {"method": "HSE06", "program": "dft", "structure_from": "HSE06", "calculation": "the dielectric response", "magnetic_order_of_its_ground_state": "ferromagnetic, undecided", "qualified_as": {"refractive index": "of the electrons alone, at long wavelengths", "birefringence": "of the electrons alone, at long wavelengths; in size"}, "values": {"static permittivity": 22.6, "electronic permittivity": 4.44, "refractive index": 2.11, "birefringence": 0.0254}, "details": {"static permittivity": "a mean over directions, with 22.4 along a and 22.9 along c of the calculated P4/mbm cell", "electronic permittivity": "a mean over directions, with 4.4 along a and 4.51 along c of the calculated P4/mbm cell", "refractive index": "a mean over directions, with 2.1 along a and 2.12 along c of the calculated P4/mbm cell"}, "vCPU_hours": 24, "longest_run": "HSE06 DFPT permittivity and Born charges with their ground state (18 atoms, 3×3×3 k-mesh, 6×6×6 k-mesh for the field's response in a reduced basis, 2×2×2 k-mesh for the exact exchange in that response, spin-polarised): 25 min on 32 vCPUs (AMD EPYC)"}, {"method": "HSE06", "program": "dft", "structure_from": "r²SCAN+rVV10", "calculation": "the dielectric response", "magnetic_order_of_its_ground_state": "ferromagnetic, undecided", "qualified_as": {"electronic permittivity": "on the structure from r²SCAN+rVV10", "refractive index": "on the structure from r²SCAN+rVV10, of the electrons alone, at long wavelengths", "birefringence": "on the structure from r²SCAN+rVV10, of the electrons alone, at long wavelengths; in size"}, "values": {"electronic permittivity": 4.45, "refractive index": 2.11, "birefringence": 0.0228}, "details": {"electronic permittivity": "a mean over directions, with 4.41 along a and 4.51 along c of the calculated P4/mbm cell", "refractive index": "a mean over directions, with 2.1 along a and 2.12 along c of the calculated P4/mbm cell"}, "vCPU_hours": 36, "longest_run": "HSE06 DFPT permittivity and Born charges with their ground state (18 atoms, 3×3×3 k-mesh, 6×6×6 k-mesh for the field's response in a reduced basis, 2×2×2 k-mesh for the exact exchange in that response, spin-polarised): 68 min on 32 vCPUs (Intel Xeon)", "time_is_shared_with": ["r²SCAN+rVV10, with HSE06's ε∞"]}, {"method": "HSE06", "program": "dft", "structure_from": "r²SCAN+D3", "calculation": "the dielectric response", "magnetic_order_of_its_ground_state": "ferromagnetic, undecided", "qualified_as": {"electronic permittivity": "on the structure from r²SCAN+D3", "refractive index": "on the structure from r²SCAN+D3, of the electrons alone, at long wavelengths", "birefringence": "on the structure from r²SCAN+D3, of the electrons alone, at long wavelengths; in size"}, "values": {"electronic permittivity": 4.45, "refractive index": 2.11, "birefringence": 0.0229}, "details": {"electronic permittivity": "a mean over directions, with 4.41 along a and 4.51 along c of the calculated P4/mbm cell", "refractive index": "a mean over directions, with 2.1 along a and 2.12 along c of the calculated P4/mbm cell"}, "vCPU_hours": 13, "longest_run": "HSE06 DFPT permittivity and Born charges with their ground state (18 atoms, 3×3×3 k-mesh, 6×6×6 k-mesh for the field's response in a reduced basis, 2×2×2 k-mesh for the exact exchange in that response, spin-polarised): 22 min on 32 vCPUs (AMD EPYC)", "time_is_shared_with": ["r²SCAN+D3, with HSE06's ε∞"]}, {"method": "HSE06", "program": "dft", "structure_from": "r²SCAN+D4", "calculation": "the dielectric response", "magnetic_order_of_its_ground_state": "ferromagnetic, undecided", "qualified_as": {"electronic permittivity": "on the structure from r²SCAN+D4", "refractive index": "on the structure from r²SCAN+D4, of the electrons alone, at long wavelengths", "birefringence": "on the structure from r²SCAN+D4, of the electrons alone, at long wavelengths; in size"}, "values": {"electronic permittivity": 4.44, "refractive index": 2.11, "birefringence": 0.0234}, "details": {"electronic permittivity": "a mean over directions, with 4.41 along a and 4.51 along c of the calculated P4/mbm cell", "refractive index": "a mean over directions, with 2.1 along a and 2.12 along c of the calculated P4/mbm cell"}, "vCPU_hours": 15, "longest_run": "HSE06 DFPT permittivity and Born charges with their ground state (18 atoms, 3×3×3 k-mesh, 6×6×6 k-mesh for the field's response in a reduced basis, 2×2×2 k-mesh for the exact exchange in that response, spin-polarised): 27 min on 32 vCPUs (AMD EPYC)", "time_is_shared_with": ["r²SCAN+D4, with HSE06's ε∞"]}, {"method": "HSE06+D3", "program": "dft", "structure_from": "HSE06+D3", "calculation": "the dielectric response", "magnetic_order_of_its_ground_state": "ferromagnetic, undecided", "qualified_as": {"refractive index": "of the electrons alone, at long wavelengths", "birefringence": "of the electrons alone, at long wavelengths; in size"}, "values": {"static permittivity": 19.2, "electronic permittivity": 4.47, "refractive index": 2.11, "birefringence": 0.0221}, "details": {"static permittivity": "a mean over directions, with 19 along a and 19.5 along c of the calculated P4/mbm cell", "electronic permittivity": "a mean over directions, with 4.44 along a and 4.53 along c of the calculated P4/mbm cell", "refractive index": "a mean over directions, with 2.11 along a and 2.13 along c of the calculated P4/mbm cell"}, "vCPU_hours": 19, "longest_run": "HSE06 DFPT permittivity and Born charges with their ground state (18 atoms, 3×3×3 k-mesh, 6×6×6 k-mesh for the field's response in a reduced basis, 2×2×2 k-mesh for the exact exchange in that response, spin-polarised): 21 min on 32 vCPUs (AMD EPYC)"}, {"method": "HSEsol", "program": "dft", "structure_from": "HSEsol", "calculation": "the dielectric response", "magnetic_order_of_its_ground_state": "ferromagnetic, undecided", "qualified_as": {"refractive index": "of the electrons alone, at long wavelengths", "birefringence": "of the electrons alone, at long wavelengths; in size"}, "values": {"static permittivity": 20.1, "electronic permittivity": 4.51, "refractive index": 2.12, "birefringence": 0.0244}, "details": {"static permittivity": "a mean over directions, with 20 along a and 20.5 along c of the calculated P4/mbm cell", "electronic permittivity": "a mean over directions, with 4.48 along a and 4.58 along c of the calculated P4/mbm cell", "refractive index": "a mean over directions, with 2.12 along a and 2.14 along c of the calculated P4/mbm cell"}, "vCPU_hours": 21, "longest_run": "HSEsol DFPT permittivity and Born charges with their ground state (18 atoms, 3×3×3 k-mesh, 6×6×6 k-mesh for the field's response in a reduced basis, 2×2×2 k-mesh for the exact exchange in that response, spin-polarised): 28 min on 32 vCPUs (AMD EPYC)"}]}, "without_a_value": [{"methods": ["the dielectric response, on PBE0"], "why": "It ran, and gave no value of this that we count. Its report says: This tool's values are printed only as calculated, and are too unsure to count as results. The response to a field didn't converge with the k-points of our usual mesh, and a run on a finer one gave no result. "}, {"methods": ["the dielectric response, on r²SCANh"], "why": "It ran, and gave no value of this that we count. Its report says: A magnet's response isn't set up here in r²SCANh."}, {"methods": ["the dielectric response, on r²SCAN0"], "why": "It ran, and gave no value of this that we count. Its report says: A magnet's response isn't set up here in r²SCAN0."}]}